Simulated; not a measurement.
{"material": "amorphous Si₆₀La₂₅Al₁₅ oxynitride with 48% N", "family": "silicate glasses and oxynitrides", "design": {"base": "Si", "second": "Al", "second_percent": 15, "third": "La", "third_percent": 25, "fourth": null, "fourth_percent": 0, "nitrogen": 48}, "nominal_atomic_percent": {"Al": 6.12, "La": 10.2, "N": 28.42, "O": 30.79, "Si": 24.47}, "method": "One cell of this glass, which learned potentials quenched from the melt and DFT then relaxed. One cell's values scatter about the glass's. Springs kept the hot anions from pairing. So fast a quench leaves more disorder than a real glass has, and the composition may really crystallise or unmix. VASP then calculated the cells in r²SCAN+rVV10 at one k-point, without spin. A cell counts as relaxed if no force is over 0.15 eV/Å. A learned potential proposes how the ions follow a strain or a field, and directions in which it slides are pinned. That can leave one cell's modulus a fifth too high. The moduli are Voigt's averages, an upper bound. Neighbours are counted within 1.32 times the cation's usual distance to its three nearest anions, and their means are over the cations. The mean bond length averages each kind of bond's median. The formation energy is from the elements' crystals and molecules, whose runs had their own cutoff and k-meshes, with no correction. The electrons' responses are plain r²SCAN's. The spectrum is of independent electrons on a finer mesh, with the empty bands raised by HSE06's shift. Tauc's line is fitted where α is 30,000 to 200,000 per cm, and no gap is given where it ends well below the cells' lowest transitions. The index is at 633 nm, from ε∞ in a finite field, with that spectrum's dispersion.", "check_against_measurements": {"summary": "Against measurements on dense films and bulk glasses of oxides and oxynitrides, this method's mean error, and its root-mean-square error in a change, were: density 1% low and 5% (45 cases); Young's modulus 18% low and 21% (29 cases); index 1% high and 3% (34 cases); dielectric constant κ 3% low and 37% (76 cases); Tauc gap 13% low and 23% (31 cases, and 1 with no value). Over amorphous materials of all sorts, they were 1% high and 2% for 50 bond lengths, and 1% high and 13% for 53 coordination numbers. No formation energy or thermal conductivity was compared.", "properties": {"density": {"bar": "met", "least_change_taken_as_resolved": "12%"}, "Young's modulus": {"bar": "missed, with an error in a change of 21% (23% among films), against a bar of 11% and 64% for predicting no change", "least_change_taken_as_resolved": "26%"}, "refractive index": {"bar": "missed, with an error in a change of 4.1% among films, against a bar of 3.5% and 19% for predicting no change", "least_change_taken_as_resolved": "7%"}, "dielectric constant κ": {"bar": "missed, with an error in a change of 37% (45% among films), against a bar of 15% and 90% for predicting no change", "least_change_taken_as_resolved": "45%"}, "Tauc gap": {"bar": "missed, with an error in a change of 23%, against a bar of 9% and 39% for predicting no change", "least_change_taken_as_resolved": "26%"}, "mean bond length": {"bar": "missed, with an error in a change of 2.7% among films, against a bar of 2% and 22% for predicting no change", "least_change_taken_as_resolved": "4%"}, "mean coordination number": {"bar": "missed, with an error in a change of 13% (15% among films), against a bar of 10% and 69% for predicting no change", "least_change_taken_as_resolved": "17%"}}}, "atoms_in_the_cell": {"Al": 6, "La": 10, "N": 28, "O": 30, "Si": 24}, "density_g_per_cm3": 4.032, "youngs_modulus_gpa": 128.757, "mean_coordination": 4.85, "mean_bond_length_angstrom": 2.07, "formation_energy_ev_per_atom": -2.264, "static_dielectric_constant": 12.19, "refractive_index": 1.951, "tauc_gap_ev": 4.478, "bulk_modulus_gpa": 90.7, "shear_modulus_gpa": 50.957, "electronic_dielectric_constant": 3.701, "hse06_gap_between_levels_at_gamma_ev": 3.917, "failures": [], "structure_from_the_learned_potential": {"cubic_cell_side_angstrom": 10.844, "positions_angstrom": {"Al": [[0.885, 5.207, 7.364], [3.001, 8.163, 10.638], [5.296, 3.381, 10.405], [8.289, 7.285, 10.165], [6.75, 9.782, 1.344], [0.404, 7.77, 2.595]], "La": [[5.517, 4.136, 3.78], [6.237, 8.156, 7.158], [5.678, 1.015, 5.869], [0.145, 4.708, 1.453], [2.741, 9.055, 5.451], [1.823, 5.634, 4.472], [1.917, 0.455, 0.568], [8.24, 6.936, 3.487], [8.747, 1.812, 0.341], [7.913, 4.328, 7.962]], "N": [[0.86, 8.727, 4.029], [9.795, 2.455, 8.601], [4.671, 2.951, 1.246], [5.762, 10.174, 8.49], [3.79, 7.57, 3.755], [4.226, 7.29, 0.905], [1.916, 6.617, 6.777], [1.213, 4.392, 8.988], [1.817, 1.655, 9.053], [3.392, 0.351, 7.556], [5.985, 0.395, 0.523], [6.618, 5.862, 1.772], [2.027, 2.634, 2.3], [3.47, 2.308, 4.735], [8.171, 10.669, 2.138], [4.993, 1.904, 9.304], [9.878, 8.412, 1.501], [3.376, 9.834, 10.073], [9.942, 7.909, 9.505], [3.594, 5.047, 2.7], [6.183, 1.624, 3.135], [3.844, 8.45, 7.648], [3.512, 3.181, 7.278], [6.176, 8.512, 2.552], [7.066, 3.878, 10.366], [7.842, 6.874, 8.39], [10.18, 10.51, 0.055], [3.695, 0.52, 2.325]], "O": [[0.795, 10.097, 7.442], [9.073, 10.699, 7.598], [10.404, 6.35, 3.242], [6.942, 8.186, 0.202], [10.761, 0.066, 2.598], [6.373, 7.298, 4.902], [10.536, 3.826, 3.493], [3.935, 4.961, 5.356], [7.617, 1.009, 9.344], [1.337, 1.613, 6.438], [0.112, 2.73, 0.076], [5.056, 9.505, 5.107], [1.285, 4.029, 6.026], [2.718, 6.634, 9.465], [8.765, 1.978, 3.672], [2.342, 4.555, 0.509], [1.341, 8.626, 0.252], [4.105, 4.406, 9.62], [8.521, 3.857, 1.832], [1.813, 0.365, 4.196], [9.693, 8.345, 6.74], [7.425, 10.83, 4.866], [10.054, 5.799, 7.443], [8.793, 5.841, 0.237], [4.527, 5.97, 7.631], [6.031, 4.074, 6.569], [1.788, 6.788, 2.046], [8.003, 4.602, 4.267], [10.261, 10.592, 5.261], [7.659, 2.065, 6.988]], "Si": [[8.975, 3.564, 3.504], [3.434, 6.703, 2.312], [3.572, 1.928, 8.432], [7.626, 0.798, 3.498], [5.103, 1.315, 1.805], [10.143, 9.916, 6.715], [3.177, 6.938, 7.807], [4.059, 9.875, 8.566], [6.008, 0.558, 9.641], [2.409, 2.787, 5.979], [10.607, 8.826, 10.734], [8.636, 1.348, 8.032], [2.778, 1.507, 3.387], [2.619, 4.946, 9.807], [7.585, 4.855, 0.787], [0.454, 10.334, 4.023], [0.474, 2.827, 9.31], [9.48, 7.255, 7.984], [5.321, 8.273, 4.03], [5.888, 7.332, 1.291], [1.68, 0.612, 7.648], [4.509, 4.536, 6.793], [3.193, 3.706, 1.72], [9.677, 10.107, 1.657]]}}, "structure_relaxed_by_dft": {"cubic_cell_side_angstrom": 10.845, "positions_angstrom": {"Al": [[0.87, 5.206, 7.368], [3.001, 8.175, 10.633], [5.306, 3.385, 10.399], [8.292, 7.287, 10.174], [6.751, 9.778, 1.356], [0.419, 7.777, 2.559]], "La": [[5.535, 4.163, 3.789], [6.238, 8.144, 7.159], [5.669, 1.032, 5.89], [0.147, 4.714, 1.438], [2.743, 9.074, 5.442], [1.81, 5.624, 4.462], [1.919, 0.463, 0.584], [8.265, 6.968, 3.459], [8.727, 1.812, 0.344], [7.9, 4.326, 7.959]], "N": [[0.891, 8.742, 3.983], [9.786, 2.465, 8.616], [4.657, 2.934, 1.226], [5.757, 10.184, 8.475], [3.785, 7.557, 3.744], [4.229, 7.289, 0.89], [1.9, 6.619, 6.777], [1.207, 4.387, 8.997], [1.805, 1.649, 9.067], [3.388, 0.35, 7.55], [6.008, 0.405, 0.529], [6.612, 5.849, 1.777], [2.039, 2.625, 2.311], [3.477, 2.3, 4.756], [8.173, 10.67, 2.159], [5.0, 1.904, 9.302], [9.867, 8.418, 1.492], [3.361, 9.856, 10.066], [9.941, 7.914, 9.5], [3.593, 5.041, 2.689], [6.209, 1.665, 3.124], [3.842, 8.451, 7.654], [3.5, 3.186, 7.29], [6.17, 8.504, 2.556], [7.084, 3.871, 10.377], [7.837, 6.863, 8.397], [10.19, 10.531, 0.051], [3.719, 0.516, 2.355]], "O": [[0.795, 10.083, 7.444], [9.092, 10.708, 7.608], [10.41, 6.37, 3.226], [6.951, 8.183, 0.214], [10.767, 0.079, 2.582], [6.379, 7.27, 4.897], [10.565, 3.847, 3.487], [3.919, 4.953, 5.352], [7.618, 1.008, 9.341], [1.328, 1.606, 6.455], [0.102, 2.723, 0.091], [5.056, 9.472, 5.122], [1.269, 4.024, 6.039], [2.71, 6.632, 9.46], [8.791, 1.985, 3.69], [2.338, 4.533, 0.502], [1.335, 8.612, 0.25], [4.112, 4.412, 9.627], [8.545, 3.862, 1.839], [1.8, 0.387, 4.208], [9.667, 8.343, 6.737], [7.413, 0.009, 4.88], [10.041, 5.793, 7.439], [8.815, 5.849, 0.256], [4.518, 5.966, 7.624], [6.021, 4.06, 6.551], [1.783, 6.764, 2.032], [8.021, 4.61, 4.268], [10.255, 10.56, 5.248], [7.65, 2.06, 6.994]], "Si": [[9.0, 3.572, 3.507], [3.433, 6.692, 2.294], [3.57, 1.929, 8.442], [7.635, 0.82, 3.506], [5.118, 1.323, 1.815], [10.144, 9.909, 6.715], [3.164, 6.941, 7.802], [4.057, 9.881, 8.56], [6.009, 0.552, 9.642], [2.397, 2.786, 5.99], [10.601, 8.843, 10.724], [8.64, 1.353, 8.039], [2.788, 1.509, 3.403], [2.618, 4.942, 9.804], [7.6, 4.86, 0.798], [0.457, 10.345, 4.005], [0.466, 2.825, 9.325], [9.472, 7.251, 7.991], [5.318, 8.245, 4.03], [5.887, 7.325, 1.294], [1.679, 0.604, 7.664], [4.496, 4.528, 6.791], [3.193, 3.696, 1.718], [9.675, 10.115, 1.649]]}}, "run_times": ["melt and quench on the learned potential PET-MAD-S 1.6 (with VASP's single points, to correct its pressure), 6 runs (98 to 101 atoms): 3,095 to 3,793 s each on 4 vCPUs (Intel Xeon).", "r²SCAN+rVV10 relaxation in VASP, 6 runs (98 to 101 atoms): 466 to 4,636 s each on 16 vCPUs (AMD EPYC).", "r²SCAN response to a field in VASP, 4 runs (98 atoms): 871 to 2,984 s each on 16 vCPUs (AMD EPYC, Intel Xeon).", "r²SCAN+rVV10 force constants in VASP, 4 runs (98 atoms): 718 to 1,255 s each on 16 vCPUs (AMD EPYC).", "r²SCAN+rVV10 elastic constants in VASP, 6 runs (98 to 101 atoms): 921 to 1,984 s each on 16 vCPUs (AMD EPYC).", "HSE06 levels in VASP, 4 runs (98 atoms): 199 to 245 s each on 16 vCPUs (AMD EPYC, Intel Xeon).", "r²SCAN optical spectrum in VASP, 4 runs (98 atoms): 595 to 1,161 s each on 16 vCPUs (AMD EPYC, Intel Xeon)."]}